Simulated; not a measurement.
{"material": "amorphous SiO₂/largely crystalline HfO₂ with an oxide layer of 75% Ac and 25% Mg", "family": "dipole layers between amorphous silica and largely crystalline hafnia", "design": {"dopant": "Mg", "codopant": "Ac", "share": 75}, "added_cations_1e14_per_cm2": {"Ac": 5.44, "Mg": 1.81}, "method": "Learned potentials made this structure. NEP89 quenched the two films, and PET-MAD relaxed them, and then, with every mass set to 25 u, melted the middle of the stack at 5000 K, held it at 3200 K for 4.5 ps, cooled it to 1400 K in 9 ps and then to 100 K, and relaxed it. r²SCAN at 500 eV (PAW, Γ point, dipole correction) then relaxed it for up to 12 steps, towards 0.12 eV/Å. Atoms tagged 0 stayed where the potentials put them, and those tagged 2 moved as one body. The undoped stacks' and crystalline oxides' values were calculated beforehand in the DFT code, with the same PAW files. A threshold shift is the vacuum step of a blank, which is the same stack with a layer of HfO₂, less this stack's.", "check_against_measurements": "This method missed its check: for six elements, differences between mean shifts were 0.32 V off, where 0.25 was allowed and predicting no change gives 0.44. That supports a large change's direction, and not its size. The other quantities are unchecked. No measured shift was compared for Ac.", "limits": "There is no silicon channel, gate metal or fixed charge, and the layer was put at the interface by hand. The potentials have no explicit long-range electrostatics. PET-MAD's energies favour large dipoles more than r²SCAN's do, so it probably exaggerates differences between layers. The slab's free faces can set its gap. The melt's height is fixed by an assumed volume for each oxide, which the added thickness mostly repeats.", "note": "This is one small glass. Its step scatters from glass to glass by 0.6 to 1.2 V, depending on the layer, so only the mean of many is a prediction. A state's shares are as the DFT code divides it among the atoms, and another division would give other shares.", "zero_of_the_shifts": "The blank only adds HfO₂ to HfO₂, which should shift nothing, yet its vacuum step lies 0.26 ± 0.05 V from that of the stack with no layer, for an unknown cause. So the zero of these shifts is unsure by about that much, and those from the blank were mostly more negative than the measured ones.", "threshold_shift_of_all_cells_V": {"mean": -0.437, "standard_error": 0.076, "cells": 127, "mean_from_the_stack_with_no_layer": -0.168}, "r2SCAN": {"vacuum_step_hafnia_less_silica_eV": -1.482, "slab_gap_eV": 2.453, "highest_filled_state_shares": {"O": 0.95, "Si": 0.03, "Hf": 0.0, "Ac": 0.02, "Mg": 0.01}, "lowest_empty_state_shares": {"O": 0.46, "Si": 0.0, "Hf": 0.54, "Ac": 0.0, "Mg": 0.0}, "threshold_shift_V": -0.358, "largest_force_left_eV_per_angstrom": 0.101, "dopants": {"Ac": {"effective_coordination_number": 6.34, "oxygen_bond_angstrom": 2.563, "share_of_its_oxygens_on_Si": 0.59, "share_of_its_oxygens_on_Hf": 0.56}, "Mg": {"effective_coordination_number": 3.52, "oxygen_bond_angstrom": 1.977, "share_of_its_oxygens_on_Si": 0.86, "share_of_its_oxygens_on_Hf": 0.14}}, "Si_O_Si_bridges": 39, "oxygens_on_one_Si": 18, "O_O_bonds": 0}, "structure_from_the_learned_potentials": {"cell_angstrom": [10.5, 10.5, 30.0], "elements": "O Si O Si O O Si Si O Si O Si O O O O Si O O O O Si Si O O O Si O O O O O Si O O O O Si O O O O Si O O Si Si Si O O O Si O O Si O O O O O O Si Si O O O O O Si Si Si Si O Hf O O Hf O O O Hf Hf O O O Hf O Hf O Hf O O Hf O O O O Hf O O O O O Hf Hf O O Hf Hf O O Hf Hf O Hf O O Hf O O O O O O O O Hf O Hf O Hf O O O O O O Hf O O O Hf Hf Hf O O Ac Ac O Ac Ac O O O Ac Mg Ac Mg O O O O O", "tags": "0011100001111100010101111001100101010111011010111111001101100000000000111122222221121211112122221211111121212222222221211112222111221212111121111111111111111111111", "positions_angstrom": [[10.264, 2.8, 5.707], [2.263, 7.018, 7.251], [4.059, 7.864, 10.915], [7.1, 1.806, 12.202], [1.483, 8.304, 10.823], [3.798, 2.827, 8.496], [10.419, 5.594, 7.747], [8.931, 3.667, 6.216], [3.517, 6.931, 6.248], [4.992, 8.615, 12.005], [6.743, 1.488, 10.548], [3.444, 2.446, 9.98], [9.911, 5.141, 13.466], [4.155, 1.023, 10.326], [2.628, 7.058, 8.832], [5.298, 7.05, 8.072], [6.586, 6.3, 8.664], [5.65, 1.982, 13.035], [7.691, 7.498, 8.729], [8.944, 6.259, 10.807], [1.378, 5.684, 7.068], [6.252, 0.634, 16.375], [0.95, 0.293, 15.791], [9.701, 2.516, 10.344], [0.488, 0.241, 11.194], [4.754, 1.205, 6.555], [3.985, 2.627, 6.892], [5.723, 9.781, 11.188], [1.182, 3.483, 17.185], [5.816, 10.239, 8.525], [1.142, 0.468, 6.337], [4.213, 9.138, 13.303], [9.658, 3.0, 8.777], [0.154, 1.679, 15.374], [2.437, 2.69, 6.343], [4.962, 5.451, 12.436], [10.167, 6.987, 8.523], [6.356, 6.103, 11.859], [4.094, 3.67, 10.781], [7.862, 3.191, 12.237], [7.506, 3.908, 5.429], [10.377, 9.606, 15.709], [5.678, 0.396, 10.045], [3.308, 9.922, 7.647], [7.914, 0.557, 12.841], [5.055, 7.336, 6.485], [0.508, 9.454, 10.194], [9.05, 7.35, 9.664], [6.332, 5.822, 10.247], [8.146, 4.441, 15.392], [9.506, 8.838, 10.19], [3.604, 4.739, 11.871], [1.452, 8.335, 6.743], [1.031, 9.946, 8.744], [2.656, 7.254, 10.431], [1.91, 2.267, 10.381], [5.306, 8.948, 6.261], [2.55, 5.822, 11.242], [6.279, 7.658, 12.314], [5.923, 6.235, 5.619], [10.247, 4.506, 8.929], [1.723, 9.815, 7.322], [6.281, 4.722, 6.191], [6.855, 5.044, 7.68], [4.933, 3.802, 6.262], [8.547, 2.899, 7.598], [9.44, 5.187, 6.525], [0.447, 2.175, 8.192], [0.943, 2.064, 6.622], [4.836, 10.209, 7.22], [0.528, 1.881, 11.175], [8.53, 5.499, 14.176], [3.87, 7.738, 20.54], [2.443, 6.405, 20.469], [0.564, 6.477, 24.507], [0.559, 8.918, 24.569], [9.314, 2.53, 24.146], [2.31, 6.526, 22.549], [4.059, 6.476, 24.506], [2.311, 1.278, 22.565], [2.31, 7.772, 24.138], [3.787, 6.111, 17.222], [9.375, 0.028, 18.67], [9.31, 9.251, 22.756], [2.248, 5.652, 18.638], [5.813, 2.53, 24.146], [3.875, 0.412, 20.939], [5.573, 0.656, 19.868], [4.35, 3.94, 17.892], [0.617, 4.21, 18.924], [5.807, 6.53, 22.548], [2.124, 2.759, 19.585], [0.563, 5.113, 23.03], [2.311, 3.996, 22.749], [7.562, 8.919, 24.571], [0.561, 3.675, 24.565], [7.586, 0.335, 20.696], [9.311, 7.774, 24.139], [0.808, 7.689, 20.146], [8.027, 7.942, 20.274], [7.151, 5.392, 20.752], [5.414, 6.276, 18.891], [4.046, 0.946, 18.446], [9.608, 6.675, 20.353], [4.061, 10.365, 23.047], [0.616, 0.102, 20.905], [9.314, 6.526, 22.552], [3.044, 2.39, 17.43], [7.562, 10.366, 23.049], [5.812, 4.001, 22.751], [7.562, 1.233, 24.524], [2.312, 2.528, 24.147], [0.561, 10.365, 23.047], [9.315, 3.996, 22.747], [7.564, 5.113, 23.028], [0.564, 1.231, 24.523], [4.059, 8.917, 24.567], [9.505, 1.069, 20.379], [4.062, 1.231, 24.522], [8.417, 6.86, 15.052], [3.842, 4.769, 20.935], [9.68, 5.638, 18.667], [7.327, 4.288, 17.983], [5.812, 9.255, 22.759], [7.565, 3.675, 24.561], [5.812, 1.282, 22.565], [5.81, 7.773, 24.138], [3.089, 5.323, 15.617], [7.782, 9.332, 18.742], [5.868, 9.122, 19.6], [4.061, 5.112, 23.03], [2.31, 9.251, 22.756], [5.26, 2.647, 20.242], [9.312, 1.277, 22.566], [3.312, 8.045, 17.101], [7.559, 6.478, 24.502], [0.621, 5.158, 20.897], [5.909, 4.369, 19.328], [7.811, 7.856, 17.506], [5.71, 6.007, 16.217], [4.06, 3.674, 24.563], [7.544, 6.016, 16.845], [3.338, 2.599, 21.02], [5.922, 7.303, 20.525], [3.346, 2.421, 15.466], [9.729, 2.749, 19.335], [5.277, 3.952, 14.797], [2.322, 9.657, 19.113], [7.409, 5.546, 12.974], [8.762, 2.249, 16.869], [8.647, 9.36, 14.183], [3.119, 3.88, 13.131], [1.646, 0.613, 17.274], [2.201, 10.344, 14.83], [1.228, 3.898, 14.62], [3.645, 9.093, 15.433], [3.503, 1.056, 13.252], [9.132, 4.498, 11.68], [6.303, 2.233, 16.159], [7.742, 0.147, 15.891], [6.642, 0.523, 18.045], [0.664, 2.49, 12.62], [5.064, 10.319, 15.756]]}, "structure_after_r2SCAN": {"cell_angstrom": [10.5, 10.5, 30.0], "elements": "O Si O Si O O Si Si O Si O Si O O O O Si O O O O Si Si O O O Si O O O O O Si O O O O Si O O O O Si O O Si Si Si O O O Si O O Si O O O O O O Si Si O O O O O Si Si Si Si O Hf O O Hf O O O Hf Hf O O O Hf O Hf O Hf O O Hf O O O O Hf O O O O O Hf Hf O O Hf Hf O O Hf Hf O Hf O O Hf O O O O O O O O Hf O Hf O Hf O O O O O O Hf O O O Hf Hf Hf O O Ac Ac O Ac Ac O O O Ac Mg Ac Mg O O O O O", "tags": "0011100001111100010101111001100101010111011010111111001101100000000000111122222221121211112122221211111121212222222221211112222111221212111121111111111111111111111", "positions_angstrom": [[10.264, 2.8, 5.707], [2.263, 7.018, 7.251], [4.001, 7.859, 10.907], [6.987, 1.902, 12.173], [1.434, 8.332, 10.826], [3.798, 2.827, 8.496], [10.419, 5.594, 7.747], [8.931, 3.667, 6.216], [3.517, 6.931, 6.248], [4.921, 8.627, 11.997], [6.719, 1.495, 10.518], [3.414, 2.459, 9.971], [9.77, 5.323, 13.301], [4.123, 1.04, 10.301], [2.628, 7.058, 8.832], [5.298, 7.05, 8.072], [6.586, 6.3, 8.664], [5.507, 2.214, 12.854], [7.691, 7.498, 8.729], [8.905, 6.261, 10.785], [1.378, 5.684, 7.068], [5.927, 0.818, 16.203], [0.709, 0.426, 15.614], [9.638, 2.476, 10.294], [0.434, 0.266, 11.18], [4.754, 1.205, 6.555], [3.985, 2.627, 6.892], [5.64, 9.794, 11.179], [0.755, 3.702, 16.949], [5.816, 10.239, 8.525], [1.142, 0.468, 6.337], [4.136, 9.118, 13.296], [9.658, 3.0, 8.777], [-0.063, 1.776, 15.103], [2.437, 2.69, 6.343], [4.792, 5.551, 12.35], [10.167, 6.987, 8.523], [6.237, 6.116, 11.819], [4.025, 3.752, 10.687], [7.898, 3.19, 12.16], [7.506, 3.908, 5.429], [10.103, 9.771, 15.749], [5.645, 0.41, 10.043], [3.308, 9.922, 7.647], [7.633, 0.621, 12.932], [5.055, 7.336, 6.485], [0.47, 9.478, 10.185], [9.042, 7.356, 9.654], [6.294, 5.809, 10.221], [8.145, 4.538, 15.324], [9.475, 8.856, 10.154], [3.478, 4.77, 11.79], [1.452, 8.335, 6.743], [1.031, 9.946, 8.744], [2.592, 7.274, 10.424], [1.883, 2.259, 10.38], [5.306, 8.948, 6.261], [2.399, 5.842, 11.195], [6.228, 7.675, 12.273], [5.923, 6.235, 5.619], [10.247, 4.506, 8.929], [1.723, 9.815, 7.322], [6.281, 4.722, 6.191], [6.855, 5.044, 7.68], [4.933, 3.802, 6.262], [8.547, 2.899, 7.598], [9.44, 5.187, 6.525], [0.447, 2.175, 8.192], [0.943, 2.064, 6.622], [4.836, 10.209, 7.22], [0.47, 1.901, 11.132], [8.395, 5.56, 14.059], [3.481, 8.002, 20.264], [2.028, 6.684, 20.169], [0.173, 6.817, 24.225], [0.168, 9.258, 24.287], [8.923, 2.871, 23.864], [1.919, 6.866, 22.266], [3.669, 6.816, 24.223], [1.92, 1.618, 22.282], [1.919, 8.112, 23.855], [3.576, 6.303, 17.014], [8.937, 0.301, 18.421], [8.92, 9.591, 22.473], [1.905, 5.868, 18.364], [5.422, 2.87, 23.864], [3.518, 0.684, 20.717], [5.258, 0.947, 19.708], [4.06, 4.175, 17.69], [0.228, 4.496, 18.665], [5.417, 6.87, 22.266], [1.734, 3.084, 19.355], [0.172, 5.453, 22.748], [1.92, 4.336, 22.467], [7.171, 9.259, 24.288], [0.171, 4.015, 24.283], [7.187, 0.651, 20.532], [8.92, 8.114, 23.857], [0.387, 7.928, 19.837], [7.638, 8.31, 19.968], [6.908, 5.741, 20.522], [5.078, 6.509, 18.711], [3.666, 1.274, 18.325], [9.128, 6.971, 20.037], [3.67, 10.705, 22.764], [0.231, 0.403, 20.654], [8.923, 6.866, 22.27], [2.66, 2.622, 17.274], [7.172, 10.706, 22.767], [5.422, 4.341, 22.469], [7.172, 1.573, 24.241], [1.921, 2.868, 23.865], [0.17, 10.705, 22.765], [8.924, 4.336, 22.465], [7.174, 5.453, 22.746], [0.174, 1.571, 24.241], [3.668, 9.257, 24.285], [9.107, 1.32, 20.113], [3.672, 1.571, 24.24], [8.242, 6.944, 14.892], [3.438, 5.049, 20.678], [9.246, 5.883, 18.34], [7.011, 4.37, 17.826], [5.422, 9.595, 22.477], [7.174, 4.016, 24.279], [5.421, 1.622, 22.282], [5.42, 8.113, 23.855], [2.926, 5.559, 15.376], [7.347, 9.625, 18.233], [5.477, 9.422, 19.225], [3.67, 5.452, 22.748], [1.919, 9.591, 22.474], [4.911, 2.944, 20.053], [8.921, 1.617, 22.284], [3.098, 8.23, 16.948], [7.169, 6.818, 24.219], [0.212, 5.45, 20.618], [5.585, 4.596, 19.095], [7.612, 7.933, 17.352], [5.57, 6.152, 16.125], [3.67, 4.014, 24.281], [7.454, 6.103, 16.722], [2.97, 2.909, 20.747], [5.578, 7.642, 20.227], [3.098, 2.613, 15.366], [9.399, 3.0, 19.114], [5.075, 4.139, 14.685], [2.051, 9.893, 18.892], [7.18, 5.469, 12.968], [8.619, 2.331, 16.649], [8.436, 9.36, 14.156], [3.002, 3.888, 13.022], [1.37, 0.879, 17.08], [1.927, 10.375, 14.681], [1.041, 4.068, 14.456], [3.42, 9.18, 15.266], [3.434, 1.143, 13.259], [9.158, 4.47, 11.591], [6.33, 2.278, 15.681], [7.25, -0.178, 16.1], [6.21, 0.998, 17.878], [0.505, 2.644, 12.509], [4.631, 10.676, 15.576]]}, "run_times": ["melt and quench of 2 cells with the learned potential PET-MAD, 64 runs (163 atoms): 2,132 to 4,833 s each on 4 vCPUs (AMD EPYC, Intel Xeon).", "r²SCAN relaxation, 127 runs (163 atoms): 269 to 2,180 s each on 16 vCPUs (AMD EPYC, Intel Xeon).", "HSE06 single point, 4 runs (163 atoms): 701 to 1,604 s each on 16 vCPUs (AMD EPYC, Intel Xeon)."]}